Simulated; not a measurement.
{"formula": "Ba3Lu4O9", "space_group": "R32", "property": "core-level shift in X-ray photoemission", "of": {"line": "O 1s", "reference": "IrO₂, in space group 136"}, "method": {"name": "r²SCAN without spin–orbit coupling, with a core electron taken out of one atom in a supercell of 64 atoms, and the valence electrons relaxed (ΔSCF). Our own script subtracts the reference crystal's result", "program": "VASP 6.6.1, with our DFT code and pydefect 0.10.1 for a charged supercell's images", "known_error": "In our tests on 16 lines of oxides with a gap, 11 shifts were 0.4 to 1.5 eV above the measured ones, by 1.1 on average, and the others, which were Ti's and those of the narrow-gap Bi₂O₂Se, were up to 0.8 below them."}, "notes": ["The hole leaves the supercell charged. The screening part includes a correction of +0.51 eV for its periodic images, with the electrons' permittivity of 4.0 to 4.1 that our DFT code gives in r²SCAN.", "Counted from the valence band's top, as the known error's measurements of such crystals are too, a shift tells as much of that top as of the atom's charge. Counted from the Fermi level, as most spectra are, the line would lie higher by up to that top's real distance from the conduction band. The top is r²SCAN's, whose error differs between kinds of state, so a small shift between two crystals with unlike tops may be the functional's.", "The f states of Lu are treated as ordinary bands, without spin–orbit coupling or a correction for their correlation. If they lie at the valence band's top, the energy, which is counted from there, is less sure than usual.", "The sites of O are numbered as the structure lists them, and a value without a site is the mean over its atoms.", "A positive shift is a higher binding energy than the reference's. The initial-state part is from the level's depth in the ground state, and the screening part is positive where the hole is screened less well than in the reference. Satellites, vibrations and surfaces are left out.", "The level's depth is from the crystal's own cell, and the screening part from two runs of the supercell with the same settings, with the hole and without. There the hole's atom is a species of its own, and the others may have softer PAW files.", "The reference was calculated at its measured structure.", "The remaining notes are on the crystal's structure and ground state.", "The gap in r²SCAN is typically 20 to 30% too narrow, by our tests."], "structure": {"cell": {"a": 5.999, "c": 24.889}, "sites": [["Ba", "3a", 0, 0, 0], ["Ba", "6c", 0, 0, 0.4183], ["Lu", "6c", 0, 0, 0.157], ["Lu", "6c", 0, 0, 0.2819], ["O", "9d", 0.5498, 0, 0], ["O", "18f", 0.0121, 0.4611, 0.4436]], "relaxed_in": "r²SCAN", "starting_structure": "a calculated one from the Open Quantum Materials Database"}, "values": {"binding_energy_from_the_valence_band_top_eV": 527.77, "binding_energy_shift_eV": -2.23, "initial_state_part_eV": -3.73, "screening_part_eV": 1.5, "binding_energy_from_the_valence_band_top_by_site_eV": {"O1": 527.65, "O2": 527.83}, "binding_energy_shift_by_site_eV": {"O1": -2.35, "O2": -2.17}, "initial_state_part_by_site_eV": {"O1": -3.85, "O2": -3.67}, "screening_part_by_site_eV": {"O1": 1.5, "O2": 1.5}, "counted_from": "the valence band's top", "reference_counted_from": "the Fermi level"}, "ground_state": {"method": "r²SCAN", "program": "our DFT code", "energy_above_hull_meV_per_atom": 8, "magnetic_order": "none"}, "notes_on_the_results": {"notes": ["The remaining notes are on the crystal's structure and ground state.", "The crystal lies 8 meV per atom above another structure of this formula, one from the Materials Project in space group R3."]}, "run_times": {"this_property": ["Our DFT code, r²SCAN DFPT permittivity and Born charges with their ground state (16 atoms, 49 k-points, 49-point k-mesh for the density and further k-points of its own for the field's response): 16 s on 16 vCPUs (AMD EPYC).", "pydefect, image-charge correction: 2 s on 4 vCPUs (AMD EPYC).", "Its runs, timed or not, include those on its reference."]}}